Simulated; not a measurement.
{"formula": "Cs3Tm3NpS8", "space_group": "R-3m", "property": "refractive index and optical absorption", "method": {"name": "r²SCAN+rVV10 by independent particles, moved to HSE06's gap, without excitons, local fields, phonons or spin–orbit coupling", "program": "Our DFT code (and our DFT code for the ground state's spin–orbit coupling)", "known_error": "We have no test on magnets or with 4f electrons held in the core, and in our tests on 54 other crystals with direct gaps over 1.2 eV, it missed the refractive index measured below the gap by 3% on average."}, "notes": ["Spin–orbit coupling, which is left out, splits a partly filled f shell, and may change the gap and this spectrum markedly.", "The onsets share the error of HSE06's gap. We have no test on such magnets, and in our tests on four magnetic dioxides of actinides HSE06 missed the measured gap by 0.3 eV on average.", "The remaining notes are on the crystal's structure and ground state.", "Tm is calculated as trivalent, with its 4f electrons held in the core, so their moment and levels are left out. Its PAW file is pslibrary's, regenerated with an added f projector that was set by agreement with VASP.", "Tm's empty 4f level may really lie below the conduction band, and narrow the gap.", "A partly filled 5f shell has several states in r²SCAN, and a calculation can end in one that is up to 0.1 eV per atom above the lowest, with another gap and another ranking of the magnetic orders.", "The ground state's moments on neptunium are the spins alone, without the orbital moments that spin–orbit coupling brings. The real moments on neptunium, and their order, may be quite different, or they may vanish.", "r²SCAN puts the filled 5f levels of neptunium too high and the empty ones too low, so the real gap may be much wider than r²SCAN's.", "With spin–orbit coupling a gap in r²SCAN+rVV10 is usually too narrow, so it needn't be nearer the real one than the gap without.", "r²SCAN+rVV10 can choose the wrong magnetic order, or give one to a crystal that really has none."], "caution": "Some of these results are doubtful; see the notes after them.", "structure": {"cell": {"a": 7.935, "c": 24.365}, "sites": [["Cs", "9d", 0.5, 0, 0.5], ["Tm", "9e", 0.5, 0, 0], ["Np", "3a", 0, 0, 0], ["S", "6c", 0, 0, 0.274], ["S", "18h", 0.1665, 0.8335, 0.0595]], "relaxed_in": "r²SCAN+rVV10", "starting_structure": "a calculated one from the Alexandria database"}, "values": {"refractive_index_at_long_wavelengths": 2.1, "electronic_permittivity": 4.41, "refractive_index_at_589_nm": 2.18, "refractive_index_at_589_nm_by_polarisation": {"across c": 2.22, "along c": 2.09}, "birefringence_at_long_wavelengths": 0.102, "birefringence_at_589_nm": 0.13, "abbe_number": 18, "onset_of_direct_absorption_at_1_per_μm_eV": 3.02, "onset_above_band_gap_eV": 0.1, "onset_of_direct_absorption_at_10_per_μm_eV": 3.88, "direct_absorption_at_589_nm_per_μm": 0, "efficiency_of_an_ideal_solar_cell_0.5_μm_thick_by_direct_absorption_percent": 2.7}, "ground_state": {"method": "r²SCAN+rVV10", "program": "Our DFT code, and our DFT code for spin–orbit coupling", "energy_above_hull_meV_per_atom": 2, "magnetic_order_without_4f_moments": "antiferromagnetic", "kind_of_order_is_decided_in_this_method": false}, "notes_on_the_results": {"notes": ["Every transition is moved up by 1.33 eV, which makes the least direct gap 2.95 eV, as in HSE06. The band gap in HSE06 is 2.92 eV, and without phonons nothing is absorbed between the two.", "The transition across r²SCAN+rVV10's least direct gap is forbidden or nearly so: its Kane energy 2|p|²/m is under 0.01 eV. The first transition at that point whose mean Kane energy is 1 eV or more lies 2.24 eV higher.", "Some polarisation reaches 1 per μm at 2.96 eV, but from 3.16 to 3.53 eV none does, and only at 3.56 eV do they all. By axis, it is first reached at 2.99 eV across c and 3.53 eV along c. In between, the strongest absorption falls back to 0.26 per μm, at 3.20 eV.", "Up to 10 eV, the mean ε₂, smoothed by 0.1 eV, has peaks of 4.7 at 5.8 eV and 6.8 at 8.9 eV.", "The mean indices, the absorption, its onsets and the efficiency are from n and k averaged over the three principal polarisations, whose permittivities are the eigenvalues of the complex tensor. The electronic permittivity is the mean of those eigenvalues in the static limit, and so needn't be the mean index squared.", "Sunlight (AM1.5G) offers 2.3 mA/cm² above the band gap of 2.92 eV, of which a film 500 nm thick on a mirror, with no reflection at its front, absorbs 1.1. With only the radiative loss of a perfect absorber with that gap, a film's efficiency would be 2.7%.", "In a magnet one shift for all transitions is crude, and those within an ion's own shell, which colour many such crystals, are missing. With Np, spin–orbit coupling could lower the edge by anything from almost nothing to about 1.2 eV, and no value from this spectrum is corrected for that. If p, d or f levels of Np form a band edge, spin–orbit coupling mixes them, which can brighten a weak or forbidden transition, though not one that parity forbids, and can shrink the spread between polarisations. The 4f electrons of Tm are held in the core, so every transition from or to them is missing, and the real crystal can absorb light below these onsets. r²SCAN+rVV10 misplaces the f levels of Np, so the transitions from or to them are unreliable.", "The order of its spins splits polarisations that the given structure makes alike, so the spread of the onsets is unsure, and the birefringence may owe something to that order.", "A weaker band lies below the main absorption, and the onset at 1 per μm may be either's.", "The remaining notes are on the crystal's structure and ground state.", "The magnetic order is undecided, since the states that were compared may fill their orbitals differently.", "Against the structure on which the magnetic orders were first compared, the lowest one's relaxation strains the crystal by up to 1.4%.", "The earlier builds can't add it with PAW files that hold 4f electrons in the core. The runs started from the ground state's moments, but not from its filling of the f orbitals, and may have ended in another. The two runs' gaps are 1.41 eV with the coupling and 1.58 eV without it, and the gap that is given adds that change to the ground state's own. The run with the coupling was started afresh, and also from the state without it. The starts ended within 0.1 meV per atom of each other, and the first is given."]}, "run_times": {"this_property": ["Our DFT code, HSE06 single point with band energies, 2 runs (30 atoms, 6 k-points, bands at 8 k-points, spin-polarised): 17 to 20 min each on 32 vCPUs (Intel Xeon).", "Our DFT code, PBEsol+U single point, 2 runs (30 atoms, 4 k-points, spin-polarised): 32 s to 2.1 min each on 4 vCPUs (Intel Xeon).", "Our DFT code, PBEsol+U single point (30 atoms, 4 k-points, spin-polarised): 1.9 min on 16 vCPUs (Intel Xeon).", "Our DFT code, PBEsol+U search for the lowest filling of the orbitals (30 atoms, 4 k-points, spin-polarised, light settings): 2.9 min on 4 vCPUs (Intel Xeon).", "Our DFT code, r²SCAN+rVV10 single point with independent-particle optics (30 atoms, 48 k-points, 209 empty bands, k·p interpolation between the k-points, spin-polarised): 68 min on 32 vCPUs (Intel Xeon).", "Our DFT code, r²SCAN+rVV10 single point with independent-particle optics (30 atoms, 48 k-points, 1 k-point for the optics, 110 empty bands, spin-polarised): 23 min on 16 vCPUs (Intel Xeon).", "Together these used 63 vCPU-hours."]}}